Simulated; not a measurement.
{"formula": "MnAu2Zn2", "space_group": "C2/m", "property": "magnetic ground state among collinear orders", "method": {"name": "r²SCAN", "program": "dft", "known_error": "On metals of V to Ni other than oxides and halides in our tests, it told rightly whether a magnet has a net moment or is an antiferromagnet in 82 of 96, made strong magnets' net moments 14% too large on average, and gave moments to 13 of 22 that have no magnetic order. Its competing phases and elements may have used any of our builds. Put on one zero, their energies agreed within 0.13 meV per atom in nine of ten, but about one magnetic run in fifty ended in another state."}, "notes": ["The moments are spins alone, and a site's is that within a sphere whose radius is about 0.4 of its atom's shortest bond.", "The values with spin–orbit coupling rest on a further run, with no atom moved and the spins started along c. All the others leave it out.", "Plain r²SCAN's moments in the antiferromagnetic metals that we tested were about right where the measured ones are large, but 1 to 2 μB too high where those are about 2 μB or less. Plain r²SCAN also gives moments, small or large, to many metals that have no magnetic order."], "caution": "Some of these results are doubtful; see the notes after them.", "structure": {"cell": {"a": 9.061, "b": 3.875, "c": 6.163, "beta": 133.81}, "sites": [["Mn", "2a", 0, 0, 0], ["Au", "4i", 0.2124, 0, 0.6336], ["Zn", "4i", 0.4132, 0, 0.2169]], "relaxed_in": "r²SCAN", "starting_structure": "a calculated one from the Alexandria database"}, "values": {"magnetic_order": "antiferromagnetic", "kind_of_order_is_decided_in_this_method": true, "net_moment_μB_per_formula_unit": 0.0, "site_moments_μB": {"Mn": [4.12, -4.12], "Au": [0.04, -0.04]}, "with_spin_orbit": {"sizes_of_spin_moments_μB": {"Mn": 4.12}}, "without_it_on_the_same_k_points": {"sizes_of_spin_moments_μB": {"Mn": 4.12}}, "list_of_orders": [{"order": "the ground state's order (spins opposed in none of the Mn–Mn pairs at 3.97 Å, all at 4.85 Å, none at 4.88 Å and all at 6.08 Å)", "energy_meV_per_magnetic_atom": -33}, {"order": "parallel spins", "energy_meV_per_magnetic_atom": 0}, {"order": "spins opposed in half of the Mn–Mn pairs at 3.97 Å, 3/4 at 4.85 Å, 3/4 at 4.88 Å and none at 6.08 Å", "energy_meV_per_magnetic_atom": 28}, {"order": "spins opposed in all of the Mn–Mn pairs at 3.97 Å, half at 4.85 Å, half at 4.88 Å and none at 6.08 Å", "energy_meV_per_magnetic_atom": 36}]}, "ground_state": {"method": "r²SCAN", "program": "dft", "energy_above_hull_meV_per_atom": 22}, "notes_on_the_results": {"notes": ["By their coarse meshes of k-points, the list's energies can be several meV off.", "Spins are parallel out to 4.86 Å, and opposed in all of the Mn–Mn pairs at 4.93 Å and in all at 6.16 Å.", "This is the lowest state found from seven collinear starts. The list's distances and energies, per Mn, are from rougher runs with fewer k-points, on the structure relaxed from parallel spins. With the two compared states relaxed and with the full k-points, this state lies 45 meV per Mn below parallel spins. The list leaves out further states, from +42 up."]}}